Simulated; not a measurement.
{"property": "adsorption energy beyond DFT", "adsorbate": "GaMe3", "adsorbate_name": "trimethylgallium", "adsorbate_formula": "C3H9Ga", "surface": "bare W(110)", "series": ["Adsorption of compounds of Ga on bare W(110), changing the ligands", "Adsorption of the compounds MMe3 on bare W(110), changing the central atom M", "Adsorption of GaMe3 on the close-packed faces of bare metals, changing the metal", "Adsorption of GaMe3 on the metals, nitrides and oxides that meet in selective deposition, changing the surface"], "definition": "The energy of the slab with one adsorbate, less those of the relaxed clean slab and the free adsorbate, so that a negative one means binding. It has no zero-point, thermal or spin–orbit term.", "slab": "The slab was cut from the bulk crystal, with 4 atomic layers. The lowest 2 are held at the bulk's places. Its cell has 64 W, and one adsorbate on one side, which is 0.88 per nm².", "structures": "A value beyond DFT is from single points on r²SCAN+rVV10's lattice and structures, and not at its own minimum. The structure with the adsorbate is the lowest found in which it stays whole, from poses that learned potentials proposed. Its Ga is bonded to 3 W of the surface; 2 of its C are each bonded to 1 W of the surface; 2 of its H are each bonded to 1 W of the surface.", "methods": {"RPA": "Exact exchange and the RPA's correlation on PBEsol's orbitals, with PAW, cutoffs of 570 eV for the orbitals and 200 eV for the response, and the DFT code's own corrections for that cutoff and for the mesh. It takes the whole slab, without spin, in a cell 24 Å high, with a shifted 2×2 mesh, and the free adsorbate in a box. The slab has Fermi–Dirac smearing of 0.1 eV.", "the functionals": "Plane-wave PAW DFT, with a dipole correction and Gaussian smearing of 0.2 eV, extrapolated to none. r²SCAN+rVV10 relaxed the slabs at a cutoff of 570 eV with a Γ-centred 3×3 mesh. rev-vdW-DF2 and vdW-DF2 each relaxed the lowest structure and its references again, with no search of its own (so a looser form may be lower in it) and with the slab scaled to its own lattice, at 510 eV (570 for vdW-DF2). The free adsorbate is in a box, at Γ with 0.01 eV of smearing, relaxed from a conformer that the learned potential OrbMol chose. The DFT code's cutoffs are the middle of a smooth edge, and its single points have its search for lower electronic states. The slab's runs have no spin."}, "known_errors": {"beyond DFT": "This sort of face and adsorbate is unchecked against measurements. Against 16 measured energies of NH₃ and small organic molecules on Cu, Ag, Au and Pt, RPA erred by 0.12 eV (18%) on average, and missed our marks for changes between like cases; r²SCAN+rVV10 erred by 0.22 eV (31%) in the same cases. In tests of convergence alone, a finer mesh or a higher response cutoff moved the RPA by 0.01 eV (1%) on average.", "the functionals": "Against 16 measured energies of NH₃ and small organic molecules on Cu, Ag, Au and Pt, r²SCAN+rVV10 failed our check. It missed them by 0.22 eV on average (31% of their mean), always binding too strongly, and changes between like cases by 0.22 eV (42%). The other methods' errors in the energies were 11% in rev-vdW-DF2, 34% in vdW-DF2 and 55% in RPBE (4 cases). None of those adsorbates had Ga. Against the RPA on its own structures, on Cu, Ru, Mo and TiN, r²SCAN+rVV10 bound molecules more strongly by 0.42 eV on average (44%, in 38 cases), and atoms and radicals by 0.45 eV (12%, in 17). rev-vdW-DF2 did so by 21% and 13%. In 70 random cases, two searches that were at least as thorough as this one differed by over 0.05 eV in five (by up to 1.2 eV, or about 50%), and in a sixth only one of them found a minimum with the molecule whole. So a lower structure is missed in a few per cent or more. In 25 cases, 1.3 to 2 times the area moved the energy by 0.02 eV on average (1%), and 0.19 at most. On ten metallic faces two more held layers moved CO's and O's energies by 0.06 eV on average (2%), and by 0.13 at most."}, "notes": ["In r²SCAN+rVV10 the search also met a lower product of a reaction, so the whole adsorbate is at best metastable."], "adsorption_energy_eV": {"RPA": -1.49, "r²SCAN+rVV10": -2.04, "rev-vdW-DF2": -1.68}, "agreement": "All the methods agree on the sign.", "structure": {"about": "In Å, from the slab's nearest atom, with z along the outward normal.", "cell_ang": [[10.951, 0.0, 0.0], [-3.65, 10.325, 0.0], [0.0, 0.0, 28.0]], "adsorbate": ["Ga 1.56 -1.01 2.03", "C -0.21 0.11 2.37", "H -1.00 0.62 1.75", "H 0.20 0.91 2.98", "H -0.77 -0.60 2.98", "C 1.03 -2.95 2.46", "H 0.20 -2.81 3.16", "H 1.91 -3.31 2.99", "H 0.69 -3.81 1.84", "C 2.84 -0.40 3.41", "H 3.12 0.65 3.25", "H 2.35 -0.49 4.38", "H 3.73 -1.01 3.39"], "nearest_atoms_of_the_slab": ["W 0.00 0.00 0.00", "W 0.89 -2.64 -0.05", "W -2.75 -0.03 -0.18", "W 1.83 -5.21 -0.19", "W 2.78 0.02 -0.18", "W -0.90 2.58 -0.19", "W -0.92 -5.20 -0.19", "W 3.68 -2.60 -0.17", "W -1.85 -2.63 -0.18", "W -3.64 2.55 -0.16"]}, "run_times": ["the RPA on PBEsol's orbitals, in the DFT code, 2 runs (64 to 77 atoms): 236 to 260 s each on one H200.", "the RPA on PBEsol's orbitals, for the free adsorbate, in the DFT code (13 atoms): 46 s on one H100."]}